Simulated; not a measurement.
{"material": "amorphous Zr₃₈La₂₉Hf₁₉Nb₁₄ oxide", "family": "optical oxide films and glasses", "design": {"base": "Zr", "second": "Nb", "second_percent": 14, "third": "Hf", "third_percent": 19, "fourth": "La", "fourth_percent": 29}, "nominal_atomic_percent": {"Hf": 6.5, "La": 9.91, "Nb": 4.79, "O": 65.81, "Zr": 12.99}, "method": "The learned potential PET-MAD-S 1.6 cooled 6 melts of about 100 atoms (starting temperature 3900 to 4400 K) at 86 to 98 K/ps, with its pressure corrected to DFT's, to 45% of their starting temperature, and then to 300 K in a few ps. r²SCAN+rVV10 then relaxed each glass's atoms and volume at 0 K. Springs kept the hot anions from pairing. So fast a quench leaves more disorder than a real glass has, and the composition may really crystallise or unmix. VASP then calculated the cells in r²SCAN+rVV10 at one k-point, without spin. A cell counts as relaxed if no force is over 0.15 eV/Å. A learned potential proposes how the ions follow a strain or a field, and directions in which it slides are pinned. That can leave one cell's modulus a fifth too high. The moduli are Voigt's averages, an upper bound. Neighbours are counted within 1.32 times the cation's usual distance to its three nearest anions, and their means are over the cations. The mean bond length averages each kind of bond's median. The formation energy is from the elements' crystals and molecules, whose runs had their own cutoff and k-meshes, with no correction. The electrons' responses are plain r²SCAN's. The spectrum is of independent electrons on a finer mesh, with the empty bands raised by HSE06's shift. Tauc's line is fitted where α is 30,000 to 200,000 per cm, and no gap is given where it ends well below the cells' lowest transitions. The index is at 633 nm, from ε∞ in a finite field, with that spectrum's dispersion.", "check_against_measurements": {"summary": "Against measurements on dense films and bulk glasses of oxides and oxynitrides, this method's mean error, and its root-mean-square error in a change, were: density 1% low and 5% (45 cases); Young's modulus 18% low and 21% (29 cases); index 1% high and 3% (34 cases); dielectric constant κ 3% low and 37% (76 cases); Tauc gap 13% low and 23% (31 cases, and 1 with no value). Over amorphous materials of all sorts, they were 1% high and 2% for 50 bond lengths, and 1% high and 13% for 53 coordination numbers. No formation energy or thermal conductivity was compared.", "properties": {"density": {"bar": "met", "least_change_taken_as_resolved": "12%"}, "Young's modulus": {"bar": "missed, with an error in a change of 21% (23% among films), against a bar of 11% and 64% for predicting no change", "least_change_taken_as_resolved": "26%"}, "refractive index": {"bar": "missed, with an error in a change of 4.1% among films, against a bar of 3.5% and 19% for predicting no change", "least_change_taken_as_resolved": "7%"}, "dielectric constant κ": {"bar": "missed, with an error in a change of 37% (45% among films), against a bar of 15% and 90% for predicting no change", "least_change_taken_as_resolved": "57%"}, "Tauc gap": {"bar": "missed, with an error in a change of 23%, against a bar of 9% and 39% for predicting no change", "least_change_taken_as_resolved": "26%"}, "mean bond length": {"bar": "missed, with an error in a change of 2.7% among films, against a bar of 2% and 22% for predicting no change", "least_change_taken_as_resolved": "4%"}, "mean coordination number": {"bar": "missed, with an error in a change of 13% (15% among films), against a bar of 10% and 69% for predicting no change", "least_change_taken_as_resolved": "17%"}}}, "known_limit": "In the comparison with measurements, five of nine films with much La or Zr had a calculated κ of 1.6 to 1.8 times the measured one, though two of LaLuO₃ had a third too little. So a rise in κ that comes from adding either may not be real.", "density_g_per_cm3": {"mean": 6.409, "standard_error": 0.063, "cells": 6}, "youngs_modulus_gpa": {"mean": 117.564, "standard_error": 7.551, "cells": 6}, "refractive_index": {"mean": 2.141, "standard_error": 0.016, "cells": 4}, "static_dielectric_constant": {"mean": 22.636, "standard_error": 1.103, "cells": 4}, "tauc_gap_ev": {"mean": 4.59, "standard_error": 0.063, "cells": 4}, "mean_coordination": {"mean": 6.668, "standard_error": 0.054, "cells": 6}, "mean_bond_length_angstrom": {"mean": 2.239, "standard_error": 0.004, "cells": 6}, "formation_energy_ev_per_atom": {"mean": -3.615, "standard_error": 0.012, "cells": 6}, "reuss_lower_bound_on_youngs_modulus_gpa": 102.214, "neighbours": {"Hf": {"O": {"number": 6.308, "median_distance_angstrom": 2.103}}, "La": {"O": {"number": 7.729, "median_distance_angstrom": 2.526}}, "Nb": {"O": {"number": 5.793, "median_distance_angstrom": 1.977}}, "O": {"Hf": {"number": 0.623, "median_distance_angstrom": 2.103}, "La": {"number": 1.154, "median_distance_angstrom": 2.526}, "Nb": {"number": 0.425, "median_distance_angstrom": 1.977}, "Zr": {"number": 1.258, "median_distance_angstrom": 2.131}}, "Zr": {"O": {"number": 6.372, "median_distance_angstrom": 2.131}}}, "spectrum": {"note": "Near and below the gap it includes the defect states that so fast a quench leaves.", "photon_energy_ev": [3.6, 4.1, 4.6, 5.1, 5.6, 6.1, 6.6, 7.1, 7.6], "epsilon_2": [0.0, 0.0, 0.027, 0.315, 1.085, 2.191, 3.496, 4.665, 5.164]}, "notes_on_the_results": {"remarks": ["HSE06's highest filled and lowest empty levels at Γ, which may be a defect's, lie 4.59, 4.66, 4.60, 4.31 eV apart in the cells. It puts the six levels on each side of the gap 1.10 eV further apart, on average, than r²SCAN does.", "Tauc's line is fitted to the cells' mean r²SCAN spectrum of independent electrons, raised by that much, where α is 30,000 to 200,000 cm⁻¹. α first reaches 10,000 cm⁻¹ at 4.85 eV and 100,000 cm⁻¹ at 5.55 eV.", "The cells' own indices are 2.140, 2.183, 2.130, 2.109, and those cells' mean density is 6.399 g/cm³."]}, "run_times": ["melt and quench on the learned potential PET-MAD-S 1.6 (with VASP's single points, to correct its pressure), 6 runs (97 to 103 atoms): 4,197 to 6,895 s each on 4 vCPUs (AMD EPYC, Intel Xeon).", "r²SCAN+rVV10 relaxation in VASP, 6 runs (97 to 103 atoms): 383 to 1,221 s each on 16 vCPUs (AMD EPYC, Intel Xeon).", "r²SCAN response to a field in VASP, 4 runs (97 to 103 atoms): 2,006 to 5,385 s each on 16 vCPUs (AMD EPYC, Intel Xeon).", "r²SCAN+rVV10 force constants in VASP, 4 runs (97 to 103 atoms): 628 to 1,147 s each on 16 vCPUs (AMD EPYC, Intel Xeon).", "r²SCAN+rVV10 elastic constants in VASP, 6 runs (97 to 103 atoms): 1,454 to 3,509 s each on 16 vCPUs (AMD EPYC, Intel Xeon).", "HSE06 levels in VASP, 4 runs (97 to 103 atoms): 402 to 541 s each on 16 vCPUs (AMD EPYC, Intel Xeon).", "r²SCAN optical spectrum in VASP, 4 runs (97 to 103 atoms): 783 to 1,644 s each on 16 vCPUs (AMD EPYC, Intel Xeon).", "r²SCAN response to a field in VASP (again, by damped steps, as the Born charges had missed their sum rule) (103 atoms): 3,562 s on 16 vCPUs (Intel Xeon)."]}